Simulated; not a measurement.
{"series": "Ni in place of Si at the asymmetric 104° boundary (2 -3 5)/(-1 0 -1) of NiSi (MnP type)", "what_changes": "the coverage", "about": "These values are gathered from the members' own records, and the series may have further members that aren't given here. A pair of members is compared in the methods that have both. The methods disagree on it if two put it in opposite orders, each by more than any stated margin, and it's otherwise too close to tell if one is within that margin. Signs are counted likewise. A percentage is null where the mean size is within the margin. Agreement between methods doesn't show that they're right.", "quantities": [{"quantity": "the added specific resistance at 300 K, in fΩ m²", "methods_and_checks": ["Plane-wave DFT, of one flat boundary in a small repeat, which r²SCAN relaxed from learned potentials' proposals. Clean, it has about 1.9 fΩ m² in r²SCAN. A resistance is from the Landauer transmission, and leaves out the perfect crystals' ballistic one. We found no usable measurement of what a known amount of an impurity adds to a boundary's resistance. On elemental metals' clean boundaries this method missed its lab check, as in earlier studies, since real polycrystals resisted up to several times as much. These energies haven't been compared with measurements."], "members": [{"member": "1.58 per nm²", "note": "The added resistance includes any change of the host's own form, which wasn't told apart from the guests' effect. Atoms in the middle between the two boundaries lie up to 0.2 Å from the crystal's sites, so the junction is strained where it meets the perfect crystals, and a longer cell may give other values. In r²SCAN, PBEsol and LAK: a crystal's potential in the slab strays from its bulk's by over 0.15 eV somewhere, so the slab may be too short.", "r²SCAN": 0.004, "PBEsol": 0.016, "LAK": -0.011}, {"member": "3.16 per nm²", "note": "The added resistance includes any change of the host's own form, which wasn't told apart from the guests' effect. Fewer than two of the independent searches ended on a form that r²SCAN puts within 0.03 J/m² of this one, so a lower one may well exist. In r²SCAN, PBEsol and LAK: a crystal's potential in the slab strays from its bulk's by over 0.15 eV somewhere, so the slab may be too short.", "r²SCAN": -0.124, "PBEsol": -0.095, "LAK": -0.157}, {"member": "6.33 per nm²", "note": "The added resistance includes any change of the host's own form, which wasn't told apart from the guests' effect. Atoms in the middle between the two boundaries lie up to 0.2 Å from the crystal's sites, so the junction is strained where it meets the perfect crystals, and a longer cell may give other values. In r²SCAN, PBEsol and LAK: a crystal's potential in the slab strays from its bulk's by over 0.15 eV somewhere, so the slab may be too short.", "r²SCAN": 0.78, "PBEsol": 0.76, "LAK": 0.81}], "agreement": {"margin": 0.03, "all methods": {"on_each_member's_sign": {"agree": 2, "disagree": 0, "too_close_to_tell": 1}, "on_each_pair's_order": {"agree": 3, "disagree": 0}}, "PBEsol against r²SCAN": {"on_each_member's_sign": {"agree": 2, "disagree": 0, "too_close_to_tell": 1}, "on_each_pair's_order": {"agree": 3, "disagree": 0}, "mean_difference": 0.007, "mean_absolute_difference_as_percent_of_the_mean_size": 6.7, "mean_absolute_difference_in_changes_between_members_as_percent_of_their_mean_size": 5.4}, "LAK against r²SCAN": {"on_each_member's_sign": {"agree": 2, "disagree": 0, "too_close_to_tell": 1}, "on_each_pair's_order": {"agree": 3, "disagree": 0}, "mean_difference": -0.006, "mean_absolute_difference_as_percent_of_the_mean_size": 8.6, "mean_absolute_difference_in_changes_between_members_as_percent_of_their_mean_size": 7.0}}}, {"quantity": "the segregation energy from the bulk, in eV for each guest, which favours the boundary if negative", "methods_and_checks": ["Plane-wave DFT, of one flat boundary in a small repeat, which r²SCAN relaxed from learned potentials' proposals. Clean, it has about 1.9 fΩ m² in r²SCAN. A resistance is from the Landauer transmission, and leaves out the perfect crystals' ballistic one. We found no usable measurement of what a known amount of an impurity adds to a boundary's resistance. On elemental metals' clean boundaries this method missed its lab check, as in earlier studies, since real polycrystals resisted up to several times as much. These energies haven't been compared with measurements."], "members": [{"member": "1.58 per nm²", "note": "The added resistance includes any change of the host's own form, which wasn't told apart from the guests' effect. Atoms in the middle between the two boundaries lie up to 0.2 Å from the crystal's sites, so the junction is strained where it meets the perfect crystals, and a longer cell may give other values. In r²SCAN, PBEsol and LAK: a crystal's potential in the slab strays from its bulk's by over 0.15 eV somewhere, so the slab may be too short.", "r²SCAN": -1.91, "PBEsol": -1.93, "RPBE": -1.74}, {"member": "3.16 per nm²", "note": "The added resistance includes any change of the host's own form, which wasn't told apart from the guests' effect. Fewer than two of the independent searches ended on a form that r²SCAN puts within 0.03 J/m² of this one, so a lower one may well exist. In r²SCAN, PBEsol and LAK: a crystal's potential in the slab strays from its bulk's by over 0.15 eV somewhere, so the slab may be too short.", "r²SCAN": -1.64, "PBEsol": -1.62, "RPBE": -1.47}, {"member": "6.33 per nm²", "note": "The added resistance includes any change of the host's own form, which wasn't told apart from the guests' effect. Atoms in the middle between the two boundaries lie up to 0.2 Å from the crystal's sites, so the junction is strained where it meets the perfect crystals, and a longer cell may give other values. In r²SCAN, PBEsol and LAK: a crystal's potential in the slab strays from its bulk's by over 0.15 eV somewhere, so the slab may be too short.", "r²SCAN": -1.32, "PBEsol": -1.33, "RPBE": -1.19}], "agreement": {"margin": 0.1, "all methods": {"on_each_member's_sign": {"agree": 3, "disagree": 0}, "on_each_pair's_order": {"agree": 3, "disagree": 0}}, "PBEsol against r²SCAN": {"on_each_member's_sign": {"agree": 3, "disagree": 0}, "on_each_pair's_order": {"agree": 3, "disagree": 0}, "mean_difference": -0.00333, "mean_absolute_difference_as_percent_of_the_mean_size": 1.0, "mean_absolute_difference_in_changes_between_members_as_percent_of_their_mean_size": 6.8}, "RPBE against r²SCAN": {"on_each_member's_sign": {"agree": 3, "disagree": 0}, "on_each_pair's_order": {"agree": 3, "disagree": 0}, "mean_difference": 0.157, "mean_absolute_difference_as_percent_of_the_mean_size": 9.7, "mean_absolute_difference_in_changes_between_members_as_percent_of_their_mean_size": 6.8}}}]}